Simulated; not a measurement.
{"material": "amorphous Fe₇₂B₂₀Ta₈", "nominal_atomic_percent": {"B": 20.0, "Fe": 72.0, "Ta": 8.0}, "how_its_cells_were_made": "The learned potential PET-OMat-S 1.0 cooled 4 melts of about 100 atoms (starting temperature 3400 to 4300 K) at 94 to 120 K/ps, with its pressure corrected to DFT's, to 45% of their starting temperature, and then to 300 K in a few ps. VASP, in r²SCAN at one k-point, with collinear spin from a ferromagnetic start, then relaxed each glass's atoms and volume at 0 K. So fast a quench leaves more disorder than a real glass has, and the composition may really crystallise or unmix.", "cell": "Number 1 of 4. One cell's values scatter about the glass's.", "atoms_in_the_cell": {"B": 20, "Fe": 72, "Ta": 8}, "structure": {"method": "A learned potential's quench, relaxed in r²SCAN by VASP.", "cubic_cell_side_angstrom": 10.336, "positions_angstrom": {"B": [[4.1, 9.93, 1.67], [0.64, 7.29, 7.61], [2.9, 5.47, 9.93], [5.34, 5.6, 7.58], [7.95, 3.98, 0.41], [9.49, 1.1, 0.51], [7.16, 9.68, 3.29], [2.52, 9.1, 4.35], [2.62, 9.37, 9.25], [5.36, 9.25, 6.0], [6.74, 0.35, 9.07], [7.43, 4.72, 4.26], [5.22, 0.59, 6.33], [10.12, 8.04, 4.25], [2.78, 0.3, 8.07], [3.78, 3.92, 2.1], [0.26, 7.83, 1.12], [2.49, 1.64, 5.07], [10.22, 9.69, 0.79], [7.83, 7.31, 6.56]], "Fe": [[7.08, 5.91, 0.52], [6.96, 2.92, 4.96], [5.26, 3.85, 6.44], [1.61, 9.15, 7.33], [1.39, 7.26, 5.51], [0.01, 3.45, 7.17], [6.21, 4.1, 9.01], [8.68, 9.97, 9.6], [8.67, 7.8, 0.31], [1.92, 4.72, 1.29], [4.98, 6.96, 4.12], [0.24, 3.92, 2.87], [9.31, 5.6, 1.45], [3.69, 4.63, 8.17], [5.63, 7.55, 7.07], [2.91, 5.55, 3.49], [8.0, 3.88, 2.55], [6.86, 6.08, 2.96], [0.92, 10.15, 5.09], [10.06, 3.22, 0.51], [3.65, 0.71, 10.19], [9.49, 5.85, 6.87], [3.78, 5.7, 5.91], [7.02, 8.19, 4.77], [9.59, 8.29, 6.11], [1.01, 4.88, 4.99], [3.89, 3.61, 10.33], [2.55, 3.09, 3.54], [0.72, 6.58, 2.87], [2.13, 2.36, 1.17], [7.79, 3.96, 7.07], [7.65, 1.97, 0.92], [9.02, 9.94, 4.32], [0.36, 1.06, 2.23], [8.84, 1.65, 6.13], [8.67, 7.94, 2.69], [0.56, 2.25, 4.74], [3.27, 0.08, 5.97], [4.39, 1.85, 2.0], [9.9, 10.28, 7.44], [5.01, 6.27, 9.67], [8.81, 1.85, 3.51], [2.07, 9.68, 1.02], [4.76, 9.7, 8.17], [1.52, 5.32, 7.35], [6.45, 1.88, 7.28], [9.15, 3.91, 5.06], [5.72, 1.96, 9.78], [3.29, 8.16, 2.7], [1.64, 3.51, 9.12], [2.62, 3.47, 6.12], [6.56, 8.47, 9.5], [1.38, 1.51, 6.95], [9.04, 7.84, 8.33], [0.66, 8.56, 9.49], [6.91, 0.52, 5.04], [5.89, 3.87, 1.31], [7.22, 6.31, 8.32], [6.0, 0.05, 0.75], [6.51, 1.63, 2.94], [4.57, 2.05, 4.91], [6.62, 5.78, 5.71], [8.8, 4.79, 9.13], [4.42, 5.91, 1.61], [0.77, 9.03, 2.85], [3.62, 8.12, 5.74], [4.18, 8.48, 0.04], [9.08, 6.16, 4.34], [8.34, 10.13, 1.74], [5.23, 4.23, 3.74], [2.24, 7.11, 0.92], [2.59, 0.59, 3.24]], "Ta": [[4.9, 9.88, 3.84], [8.5, 2.09, 8.85], [7.41, 9.68, 7.13], [6.07, 8.15, 1.85], [0.99, 0.87, 9.47], [3.98, 2.16, 7.89], [0.54, 5.98, 9.64], [2.99, 7.23, 8.23]]}}, "density": {"method": "The volume that VASP's r²SCAN gave after the learned potential's quench.", "known_error": "Against 31 measured amorphous metals it was 3% high on average, and its root-mean-square error in a change was 9%.", "g_per_cm3": 8.55}}